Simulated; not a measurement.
{"formula": "SrIrO3", "space_group": "P6_3/mmc", "property": "band gap", "method": {"name": "HSE06, without phonons or spin–orbit coupling, but for the values that name the coupling", "program": "dft", "known_error": "In our tests HSE06 closed several narrow gaps, of up to 0.3 eV, and an optical one of 0.75 eV. A zero can also be false where the real crystal has a lower symmetry."}, "notes": ["The calculation keeps the crystal's symmetry, so it could miss a gap that needs orbitals or charges to order, or atoms to pair."], "values": {"band_gap_eV": 0.0, "band_gap_with_spin_orbit_eV": 0.0}, "measured": ["Measured on SrIrO3 (Pnma): band gap 0 eV (a metal, no gap)."], "structure": {"cell": {"a": 5.532, "c": 5.058}, "sites": [["Sr", "2c", "1/3", "2/3", 0.25], ["Ir", "2a", 0, 0, 0], ["O", "6h", 0.8357, 0.6714, 0.25]], "relaxed_in": "r²SCAN", "starting_structure": "a calculated one from the Alexandria database"}, "ground_state": {"method": "r²SCAN", "program": "dft", "energy_above_hull_meV_per_atom": 109, "band_gap_eV": 0.0, "band_gap_with_spin_orbit_eV": 0.0, "magnetic_order": "none"}, "notes_on_the_results": {"notes": ["When HSE06 is made self-consistent with spin–orbit coupling, there is still no gap.", "The remaining notes are on the crystal's structure and ground state.", "The crystal lies 109 meV per atom above another structure of this formula, one built by analogy with a form of CaIrO₃, in space group Cmcm.", "Another structure of this formula, one from the Materials Project in space group C2/c, lies 73 meV per atom below the crystal."]}, "run_times": {"this_property": ["HSE06 single point with band energies (10 atoms, 150 k-points, bands at 4 k-points): 19 s on 16 vCPUs (Intel Xeon).", "HSE06 single point (10 atoms, 150 k-points): 25 s on 16 vCPUs (Intel Xeon).", "r²SCAN+SOC single point with band energies (10 atoms, 252 k-points, with a search for the band edges over many further k-points): 5 s on 16 vCPUs (AMD EPYC).", "HSE06+SOC single point with band energies (10 atoms, 150 k-points, bands at 2 k-points): 5.3 min on 16 vCPUs (Intel Xeon).", "Together these used 98 vCPU-minutes."]}}